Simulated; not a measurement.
{"series": "MoH2(Cp)* (Cp is cyclopentadienyl, C5H5), on the clean faces of conductors", "what_changes": "the face", "about": "These values are gathered from the members' own records, and the series may have further members that aren't given here. A pair of members is compared in the methods that have both. The methods disagree on it if two put it in opposite orders, each by more than any stated margin, and it's otherwise too close to tell if one is within that margin. Signs are counted likewise. A percentage is null where the mean size is within the margin. Agreement between methods doesn't show that they're right.", "quantities": [{"quantity": "the energy of Mo(solid) + 5 CH4(g) → MoH2(Cp)* + 6.5 H2(g), in eV", "methods_and_checks": ["Plane-wave PAW DFT. rev-vdW-DF2 made the structures and vibrations, from starts that learned potentials proposed, and r²SCAN+rVV10, optB88-vdW and RPBE are single points on those structures. optB88-vdW is close kin to rev-vdW-DF2, so their agreement shows little, and RPBE has no dispersion, so it binds large fragments too weakly. A star marks what is adsorbed. Each fragment is alone in its cell on a clean face, where a film that grows is crowded and rough. Energies are electronic, with no zero-point energy unless they say so. Against 9 binding energies of H, O and small molecules on Ru, Rh and Ir, derived from measurements, the mean absolute error was 0.33 eV (29% of the mean size) in rev-vdW-DF2, 0.49 (43%) in r²SCAN+rVV10, 0.33 (29%) in optB88-vdW and 0.29 (25%) in RPBE. In rev-vdW-DF2, all of them were too strong. RPBE's error is mostly that of NH₃ and two alkanes, which it binds too weakly or not at all. In rev-vdW-DF2, 7 differences between them of over 0.2 eV (0.61 on average) were 25% off, and 100% had the right sign. So rev-vdW-DF2 missed our pass mark (0.2 eV and 25%, with differences under 50% off and 85% right in sign). Trends between faces are barely tested. No measured case had a halogen, a precursor or a large ligand, or was on Mo or a compound. In all 26 whole reactions that were checked against tabulated enthalpies (of metal halides, carbonyls and RuO₄), all four methods put the way from the gaseous precursor to the film too far uphill, by a mean 1.6 to 1.9 eV a molecule (47% to 57% of the mean size). Their spread doesn't show this error, and how it's shared among the steps is unknown."], "members": [{"member": "Mo(110)", "rev-vdW-DF2": 3.36, "r²SCAN+rVV10": 3.73, "optB88-vdW": 3.35, "RPBE": 4.76}, {"member": "Mo(111)", "rev-vdW-DF2": 2.44, "r²SCAN+rVV10": 2.74, "optB88-vdW": 2.53, "RPBE": 4.04}, {"member": "Mo(321)", "rev-vdW-DF2": 2.45, "r²SCAN+rVV10": 2.72, "optB88-vdW": 2.75, "RPBE": 4.76}, {"member": "Mo₃Si(110)", "rev-vdW-DF2": 3.98, "r²SCAN+rVV10": 4.56, "optB88-vdW": 4.04, "RPBE": 5.49}, {"member": "Mo₅Si₃(110)", "rev-vdW-DF2": 3.54, "r²SCAN+rVV10": 4.03, "optB88-vdW": 3.62, "RPBE": 5.04}, {"member": "hexagonal MoSi₂(10-11)", "rev-vdW-DF2": 3.56, "r²SCAN+rVV10": 3.99, "optB88-vdW": 3.68, "RPBE": 5.04}, {"member": "tetragonal MoSi₂(110)", "rev-vdW-DF2": 3.85, "r²SCAN+rVV10": 4.36, "optB88-vdW": 3.91, "RPBE": 5.51}, {"member": "tetragonal MoSi₂(112)", "note": "In DFT 2 of its 5 starts didn't stay whole, and the lowest of those became MoH(Cp)* + H*, so this minimum may be a high and short-lived one, whose energy is no guide to how strongly the face binds it.", "rev-vdW-DF2": 4.09, "r²SCAN+rVV10": 4.59, "optB88-vdW": 4.23, "RPBE": 5.54}, {"member": "β-Mo₂N(001)", "rev-vdW-DF2": 3.68, "r²SCAN+rVV10": 4.1, "optB88-vdW": 3.66, "RPBE": 5.43}], "agreement": {"margin": 0.05, "all methods but RPBE": {"on_each_member's_sign": {"agree": 9, "disagree": 0}, "on_each_pair's_order": {"agree": 31, "disagree": 0, "too_close_to_tell": 5}}, "all methods": {"on_each_member's_sign": {"agree": 9, "disagree": 0}, "on_each_pair's_order": {"agree": 28, "disagree": 0, "too_close_to_tell": 8}}, "r²SCAN+rVV10 against rev-vdW-DF2": {"on_each_member's_sign": {"agree": 9, "disagree": 0}, "on_each_pair's_order": {"agree": 33, "disagree": 0, "too_close_to_tell": 3}, "mean_difference": 0.43, "mean_absolute_difference_as_percent_of_the_mean_size": 12.5, "mean_absolute_difference_in_changes_between_members_as_percent_of_their_mean_size": 17.9}, "optB88-vdW against rev-vdW-DF2": {"on_each_member's_sign": {"agree": 9, "disagree": 0}, "on_each_pair's_order": {"agree": 32, "disagree": 0, "too_close_to_tell": 4}, "mean_difference": 0.0911, "mean_absolute_difference_as_percent_of_the_mean_size": 2.8, "mean_absolute_difference_in_changes_between_members_as_percent_of_their_mean_size": 15.3}, "RPBE against rev-vdW-DF2": {"on_each_member's_sign": {"agree": 9, "disagree": 0}, "on_each_pair's_order": {"agree": 30, "disagree": 0, "too_close_to_tell": 6}, "mean_difference": 1.63, "mean_absolute_difference_as_percent_of_the_mean_size": 47.4, "mean_absolute_difference_in_changes_between_members_as_percent_of_their_mean_size": 40.6}}}]}